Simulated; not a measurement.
{"formula": "Hf5Te8", "space_group": "C2/m", "property": "electric field gradients and quadrupole couplings", "method": {"name": "r²SCAN+rVV10", "program": "dft", "known_error": "In our tests on 74 crystals, 83 quadrupole couplings of various elements lay typically 10% from the measured ones, and within 25% four times in five, though small ones can be far off."}, "notes": ["The gradients are for atoms at rest. Vzz is the tensor's principal value of largest size. A coupling is the size of eQVzz/h, for the isotope's tabulated quadrupole moment Q (Stone, IAEA, INDC(NDS)-0833, 2021). A site's number counts its element's sites in the structure's order.", "Spin–orbit coupling is left out, which can move the gradients at and beside Hf and Te. In our tests it moved some heavy elements' by next to nothing, and Bi's in Bi₂Se₃ by over half."], "caution": "Some of these results are doubtful; see the notes after them.", "values": {"sites": {"Hf1": {"Vzz_1e21_V_per_m2": -23.7, "asymmetry": 0.03, "Vzz_axis": "along a", "isotope": "177Hf", "quadrupole_coupling_size_MHz": 1933, "highest_NQR_line_MHz": 414}, "Hf2": {"Vzz_1e21_V_per_m2": -8.4, "asymmetry": 0.51, "Vzz_axis": "at 44° to its shortest bond (to Te)", "isotope": "177Hf", "quadrupole_coupling_size_MHz": 684, "highest_NQR_line_MHz": 143}, "Hf3": {"Vzz_1e21_V_per_m2": -19.2, "asymmetry": 0.19, "Vzz_axis": "at 38° to its shortest bond (to Te)", "isotope": "177Hf", "quadrupole_coupling_size_MHz": 1567, "highest_NQR_line_MHz": 335}, "Te1": {"Vzz_1e21_V_per_m2": 3.95, "asymmetry": 0.47}, "Te2": {"Vzz_1e21_V_per_m2": -1.78, "asymmetry": 0.84}, "Te3": {"Vzz_1e21_V_per_m2": 3.45, "asymmetry": 0.65}}}, "structure": {"cell": {"a": 13.221, "b": 8.03, "c": 9.539, "beta": 133.43}, "sites": [["Hf", "2a", 0, 0, 0], ["Hf", "4h", 0, 0.2717, 0.5], ["Hf", "4i", 0.2521, 0, 0.0163], ["Te", "4i", 0.0444, 0, 0.3404], ["Te", "4i", 0.4496, 0, 0.6712], ["Te", "8j", 0.2039, 0.2605, 0.1727]], "relaxed_in": "r²SCAN+rVV10", "starting_structure": "a guess, made by putting other elements into another crystal's structure, and relaxing or resizing it with learned potentials"}, "ground_state": {"method": "r²SCAN+rVV10", "program": "dft", "energy_above_hull_meV_per_atom": 0, "magnetic_order": "none"}, "notes_on_the_results": {"notes": ["At Te1, Te2 and Te3, a coarser mesh of k-points may change the gradient by up to a quarter, or by 0.04 × 10²¹ V/m² where it is small.", "Where the asymmetry is near 1, Vzz's sign and axis say little."]}, "run_times": {"this_property": ["r²SCAN+rVV10 single point with electric field gradients, 2 runs (13 atoms): 29 s (240 k-points) and 38 s (500 k-points) on 16 vCPUs (AMD EPYC)."]}}